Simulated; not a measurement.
{"film": "amorphous InGaZnO₄ of low density (4.75 g/cm³)", "defect": "an oxygen vacancy", "method": "Plane-wave PAW DFT in VASP 6.6.1, with the potentials In_d, Ga_d_GW, Zn, O and H, at 450 eV, in a periodic amorphous cell of about 72 metal atoms, made self-consistent at the one k-point (¼, ¼, ¼). Each run begins with a rough one in PBEsol, which in a charged cell gives a BRMIX warning, as it starts from neutral atoms. Every run is a single point at a structure that r²SCAN relaxed in our DFT code, in a cell that a learned potential had quenched. A defect's structure is a minimum from a search about one site. It needn't be the lowest there, nor its charge the stable one. The cell has one defect for about 100 O, and a uniform background cancels any charge. Its O are matched to the perfect film's by the least movement, which also names any vacant site, and a distance from the defect is from the nearest of that site and its H. r²SCAN and LAK are meta-GGAs, and HSE06 is a screened hybrid. A quadrupole coupling, as NMR sees it, is C_Q = eQV_zz/h, where V_zz is the largest principal value in size of the electric field gradient at the nucleus, with the atoms at rest and no spin. η is that tensor's asymmetry, from 0 to 1, and near 1 the sign of C_Q means little. Q is 2.85783 for ²H, −25.58 for ¹⁷O, 772 for ¹¹⁵In, 107 for ⁷¹Ga and 122 for ⁶⁷Zn, in mb (Pyykkö, Mol. Phys. 116, 1328, 2018), the last good to 8%. The cores are frozen, so their polarisation is left out. The atoms described are any H, any hydroxyl's O, the nearest metal to any H on metal and, where electrons are trapped, the nearby metal or pair of metals whose spheres gain most s electrons in r²SCAN. Beside an H, those must also match the metals that hold the electrons in our DFT code. If that leaves no O or no metal, the most changed one is added, which is that within 4 Å whose 1s level the defect moves most, up or down. In, Ga and Zn count as bonded to O within 2.65, 2.35 and 2.5 Å, and to H within 2.45, 2.2 and 2.25, and H to O within 1.3.", "film's_making": "The film is modelled by 8 cubic, periodic and stoichiometric cells of 168 atoms, with no surface and no hydrogen of their own. A learned potential cooled each from a melt, at 10 K/ps from 1,900 to 700 K, in a swollen box that it then released, which left it less dense, with wider voids. r²SCAN relaxed the cells to zero pressure, though a cube keeps a shear stress of about 1 GPa, and aged them: it put a vacancy (neutral, and +2) or a proton at each O, or a hydride beside each metal atom, relaxed, undid that and relaxed again, and kept any form that was over 0.04 eV lower with no O–O or metal–metal bond. A wider search can still find lower ones. A sputtered or ALD film isn't made so, and its structure may differ.", "known_errors": "Against PySCF's r²SCAN with all electrons in 11 small molecules, the gradients at In, Ga and Zn were on average 10 to 12% too small with the usual potentials, and 2 to 4% with semicore ones, which free the next s and p shells. With either they were about 4% too small at O, and 3% too large at H. In four cells of amorphous InGaZnO₄, semicore potentials raised In's by 10%, Ga's by 9% and Zn's by 4%. No value here is corrected for that. In five defects' cells with the usual potentials, a cutoff of 600 eV or four k-points moved an element's in r²SCAN by under 1% on average. No larger cell was tried, and no second code has repeated a film.", "lab_check": "Against seven measured couplings of Zn, Ga and O in crystalline oxides and hydroxides, r²SCAN's median miss was 20%, which misses our bar of 15%, LAK's 20% and HSE06's 18%. r²SCAN's were 20 to 26% too small at three Ga, 43% at the one Zn, and up to 17% too large at three O. With semicore potentials, which we tried afterwards, its median miss was 18%. We found none at In or H, or in a film.", "series": "Quadrupole couplings: oxygen vacancies in amorphous InGaZnO₄ of low density (4.75 g/cm³)", "cell": {"name": "cell 1, site 100", "atoms_with_no_defect": "In24 Ga24 Zn24 O96", "side_Å": 13.92, "film's_density_g/cm³": 4.75}, "charge": "+2", "metals_about_the_vacant_site_in_the_perfect_film": "InGaZn2", "atoms_within_4_Å_of_the_defect_or_described_below,_by_their_numbers_in_this_cell,_xyz_in_Å": "the vacant site: 0.00 0.00 0.00; O 164: 0.56 -0.44 -1.66; Zn 53: -1.29 -0.14 -1.46; Ga 26: 0.68 -1.98 -0.20; Zn 67: -0.04 1.75 1.21; O 155: 1.65 1.70 0.24; O 79: -1.26 -2.05 -0.69; O 105: 0.82 0.08 2.48; O 113: 2.46 -1.28 -0.01; O 137: -1.95 1.48 1.46; In 8: 2.55 0.44 -1.22; O 151: 0.53 -2.44 1.60; Zn 58: 2.21 -1.10 1.93; O 93: -2.63 1.10 -1.52; O 156: -2.02 -1.10 2.53; Ga 46: -0.27 -1.40 3.14; Ga 40: 1.09 -1.70 -3.00; In 4: -2.80 -2.19 0.90; O 90: 1.14 -3.11 -1.66; O 144: -0.70 3.85 0.40; Ga 44: -2.67 0.58 2.91", "about_this_form": ["A wider search in r²SCAN has since found a lower form at this site and charge."], "nuclei": [{"nucleus": "¹⁷O of atom 164", "is": "the most changed O within 4 Å", "neighbours_(and_how_many_O_each_metal_has)": "Zn at 1.89 Å (3 O), Ga at 1.92 Å (4 O), Ga at 2.13 Å (5 O), In at 2.22 Å (5 O)", "from_the_defect_Å": 1.81, "in_the_perfect_film": "Ga at 1.84 Å (4 O), Zn at 1.94 Å (4 O), In at 2.14 Å (5 O)", "moved_from_there_Å": 1.01, "in_the_perfect_film_in_r²SCAN": {"C_Q_MHz": 4.14, "η": 0.18}, "C_Q_MHz": {"r²SCAN": -1.93, "LAK": -1.78, "HSE06": -1.96}, "η": {"r²SCAN": 0.82, "LAK": 0.76, "HSE06": 0.83}}, {"nucleus": "⁶⁷Zn of atom 53", "is": "the most changed metal within 4 Å", "neighbours": "O at 1.82, 1.89 and 2.06 Å; nearest metal Ga at 2.97 Å", "from_the_defect_Å": 1.95, "in_the_perfect_film": "O at 1.89, 1.94, 1.95 and 2.21 Å; nearest metal Ga at 2.89 Å", "moved_from_there_Å": 0.2, "in_the_perfect_film_in_r²SCAN": {"C_Q_MHz": 27.7, "η": 0.94}, "C_Q_MHz": {"r²SCAN": 46.6, "LAK": 47.2, "HSE06": -47.6}, "η": {"r²SCAN": 0.94, "LAK": 0.91, "HSE06": 1.0}}], "other_atoms_within_4_Å": {"columns": "the atom (and its neighbours), its distance from the defect in Å, C_Q in MHz in the perfect film in r²SCAN, the same here in r²SCAN, LAK and HSE06, and η here in r²SCAN", "rows": ["Ga 26 (5 O) 2.10 6.1 26.9 27.0 27.7 0.33", "Zn 67 (5 O) 2.13 18.7 -24.7 -25.1 -26.1 0.23", "O 155 (InGaZn, was In2GaZn) 2.39 4.17 5.45 5.08 5.66 0.34", "O 79 (In2GaZn) 2.50 -1.52 1.61 1.58 1.68 0.91", "O 105 (InGaZn2) 2.61 3.17 2.92 2.81 2.99 0.39", "O 113 (In2GaZn) 2.77 2.72 2.49 2.34 2.63 0.87", "O 137 (InGaZn, was In2GaZn) 2.85 -2.93 4.82 4.51 5.01 0.67", "In 8 (5 O) 2.86 248 -302 -300 -318 0.55", "O 151 (InGa2Zn) 2.97 -3.09 -3.65 -3.48 -3.77 0.62", "Zn 58 (4 O) 3.14 29.3 31.1 31.6 31.8 0.85", "O 93 (InGaZn2) 3.23 3.28 3.80 3.62 3.91 0.81", "O 156 (InGa2) 3.41 6.23 6.21 5.86 6.40 0.18", "Ga 46 (5 O) 3.44 17.2 18.0 18.0 18.4 0.24", "Ga 40 (4 O) 3.62 27.2 -31.9 -32.0 -33.7 0.54", "In 4 (4 O) 3.66 -360 -378 -374 -406 0.66", "O 90 (InGa3) 3.70 3.50 3.02 2.90 3.08 0.21", "O 144 (InZn3, was InZn2) 3.93 -3.75 -3.02 -2.76 -3.22 0.20", "Ga 44 (4 O) 4.00 15.8 -14.4 -14.5 -14.8 0.43"]}, "run_times": ["r²SCAN ground state, with core levels and field gradients, in VASP, 2 runs (167 to 168 atoms): 685 to 1,144 s each on 16 vCPUs (AMD EPYC, Intel Xeon).", "LAK ground state, with core levels and field gradients, in VASP (167 atoms): 833 s on 16 vCPUs (Intel Xeon).", "HSE06 ground state, with core levels and field gradients, in VASP (167 atoms): 2,885 s on 16 vCPUs (AMD EPYC)."]}